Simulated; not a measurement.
{"formula": "Ba2CdB6O12", "space_group": "R-3", "property": "orbital make-up of the electronic states", "method": {"name": "r²SCAN, with Löwdin's projections of the states", "program": "our DFT code", "known_error": "In our tests on 61 crystals, our DFT code and VASP agreed within 0.05 eV on a centre and 1 point on a share nine times in ten, but another choice of orbitals often changes a share by 10 to 60% of itself, and typically moves a centre by 0.1 eV, or by 0.3 for an early metal's d and 0.7 for a metal's p."}, "notes": ["Our DFT code projects the states on free atoms' orbitals, made orthogonal by Löwdin's method, and our own script averages over energy, so counts and shares are approximate.", "A shell's centre is the mean energy of the middle 80% of its filled states, over all its element's atoms, and its marks are the means around their 10% and 90% points. Its count includes its share of the bonds, so a formally empty shell has one too.", "What a shell has below the lowest energy that is counted, as in the 2s bands of N, O and F, is left out, so its count can be short.", "In our tests against measurement (in arXiv:1505.05245 and arXiv:2007.11150), r²SCAN put the d states of Zn and Cd 1.6 to 3.2 eV too high.", "Energies are from the valence-band top, and states are counted down to −12 eV, or −17 for Ba 5p and Cd 4d. A shell may have gaps between its marks, so its centre is a mean and needn't be a level. Weight in a distant band can pull a mark far out, and the centre too.", "The shares of the highest filled and the lowest empty state are means over any states that are degenerate with them. Those within 0.3 eV can differ, since a flatter band nearby can outweigh that state.", "The empty d shell of Ba is projected on for the shares, and not for the counts.", "The d shell of Ba is wide enough to take in part of the neighbours' states, so its weight in the filled states can be too high.", "These states are calculated without spin–orbit coupling, which would split Ba 5p.", "The remaining notes are on the crystal's structure and ground state.", "The gap in r²SCAN is typically 20 to 30% too narrow, by our tests."], "caution": "Some of these results are doubtful; see the notes after them.", "values": {"filled_shells": {"Ba 5p": {"electrons_per_atom": 5.9, "centre_eV": -10.2, "lower_mark_eV": -10.3, "upper_mark_eV": -9.1}, "Cd 4d": {"electrons_per_atom": 10.0, "centre_eV": -5.59, "lower_mark_eV": -6.1, "upper_mark_eV": -3.6}, "B 2p": {"electrons_per_atom": 1.1, "centre_eV": -5.0, "lower_mark_eV": -7.7, "upper_mark_eV": -2.0}, "O 2p": {"electrons_per_atom": 5.0, "centre_eV": -2.96, "lower_mark_eV": -7.3, "upper_mark_eV": -0.7}}, "shares_within_0.3_eV_of_the_valence_band_top_percent": {"O 2p": 87, "Cd 4d": 6, "Ba 5d": 2, "B 2p": 1, "the rest": 3}, "shares_within_0.3_eV_of_the_conduction_band_bottom_percent": {"O 2p": 6, "Ba 5d": 2, "B 2p": 1, "the rest": 91}, "shares_of_the_highest_filled_state_percent": {"O 2p": 88, "Cd 4d": 7, "Ba 5d": 1, "B 2p": 1, "the rest": 3}, "shares_of_the_lowest_empty_state_percent": {"O 2p": 4, "Ba 5d": 1, "B 2p": 1, "the rest": 94}}, "structure": {"cell": {"a": 7.161, "c": 17.268}, "sites": [["Ba", "6c", 0, 0, 0.2092], ["Cd", "3a", 0, 0, 0], ["B", "18f", 0.0478, 0.2187, 0.5861], ["O", "18f", 0.0008, 0.2488, 0.9141], ["O", "18f", 0.0455, 0.211, 0.4119]], "relaxed_in": "r²SCAN", "starting_structure": "a calculated one from the Materials Project"}, "ground_state": {"method": "r²SCAN", "program": "our DFT code", "energy_above_hull_meV_per_atom": 0, "magnetic_order": "none"}, "notes_on_the_results": {"notes": ["The highest energy at which Ba 5p holds most of the states is −10.05 eV, and the next band begins 2.00 eV above that.", "The rest of the states lies in shells that aren't named, such as most elements' outer s, or in no orbital, as between the atoms. At the conduction-band bottom it is so large that the named shells are a poor description. Most metals' empty p shells aren't projected on, so their neighbours' counts and shares take in part of that weight."]}, "run_times": {"this_property": ["Our DFT code, r²SCAN single point with density of states, 2 runs (21 atoms, 5×5×5 k-mesh, 10×10×10 k-mesh for the density of states): 26 to 27 s each on 16 vCPUs (AMD EPYC).", "Of these, the runs added for the analysis of the shells (methods run: r²SCAN) used 6.9 vCPU-minutes.", "Of these, the runs added for the analysis of the band edges (methods run: r²SCAN) used 7.2 vCPU-minutes.", "A calculation may also rest on runs that weren't added for it."]}}